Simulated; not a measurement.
{"formula": "Tl2In2SnCl6", "space_group": "C2/m", "property": "orbital make-up of the electronic states", "method": {"name": "r²SCAN+rVV10, with Löwdin's projections of the states", "program": "our DFT code", "known_error": "In our tests on 61 crystals, our DFT code and VASP agreed within 0.05 eV on a centre and 1 point on a share nine times in ten, but another choice of orbitals often changes a share by 10 to 60% of itself, and typically moves a centre by 0.1 eV, or by 0.3 for an early metal's d and 0.7 for a metal's p."}, "notes": ["Our DFT code projects the states on free atoms' orbitals, made orthogonal by Löwdin's method, and our own script averages over energy, so counts and shares are approximate.", "A shell's centre is the mean energy of the middle 80% of its filled states, over all its element's atoms, and its marks are the means around their 10% and 90% points. Its count includes its share of the bonds, so a formally empty shell has one too.", "Energies are from the valence-band top, and states are counted down to −17 eV. A shell may have gaps between its marks, so its centre is a mean and needn't be a level. Weight in a distant band can pull a mark far out, and the centre too.", "The shares of the highest filled and the lowest empty state are means over any states that are degenerate with them. Those within 0.3 eV can differ, since a flatter band nearby can outweigh that state.", "The rest of the states lies in shells that aren't named, such as most elements' outer s, or in no orbital, as between the atoms.", "These states are calculated without spin–orbit coupling, which would split In 5p, Sn 5p and Tl 6p.", "The remaining notes are on the crystal's structure and ground state.", "Without spin–orbit coupling, the gap in r²SCAN+rVV10 of a halide of Tl or Pb is typically about 10% too narrow."], "values": {"filled_shells": {"Tl 6s": {"electrons_per_atom": 1.9, "centre_eV": -4.15, "lower_mark_eV": -5.5, "upper_mark_eV": -1.5}, "Tl 6p": {"electrons_per_atom": 0.8, "centre_eV": null, "lower_mark_eV": null, "upper_mark_eV": -1.6}, "In 5s": {"electrons_per_atom": 1.8, "centre_eV": -2.53, "lower_mark_eV": -5.1, "upper_mark_eV": -0.2}, "In 5p": {"electrons_per_atom": 0.9, "centre_eV": null, "lower_mark_eV": null, "upper_mark_eV": -1.8}, "Sn 5s": {"electrons_per_atom": 1.9, "centre_eV": -4.96, "lower_mark_eV": -7.3, "upper_mark_eV": -0.6}, "Sn 5p": {"electrons_per_atom": 1.3, "centre_eV": null, "lower_mark_eV": null, "upper_mark_eV": -3.1}, "Cl 3p": {"electrons_per_atom": 5.4, "centre_eV": -3.04, "lower_mark_eV": -4.7, "upper_mark_eV": -1.4}}, "shares_within_0.3_eV_of_the_valence_band_top_percent": {"In 5s": 56, "Cl 3p": 37, "Tl 6p": 2, "Tl 6s": 2, "Sn 5s": 1, "In 5p": 1, "the rest": 1}, "shares_within_0.3_eV_of_the_conduction_band_bottom_percent": {"In 5p": 37, "Tl 6p": 28, "Sn 5p": 17, "Cl 3p": 4, "In 5s": 1, "the rest": 13}, "shares_of_the_highest_filled_state_percent": {"In 5s": 60, "Cl 3p": 38, "the rest": 1}, "shares_of_the_lowest_empty_state_percent": {"In 5p": 51, "Tl 6p": 22, "Sn 5p": 12, "Cl 3p": 1, "the rest": 14}}, "structure": {"cell": {"a": 8.128, "b": 11.934, "c": 7.615, "beta": 103.86}, "sites": [["Tl", "4g", 0, 0.1968, 0], ["In", "4h", 0, 0.3591, 0.5], ["Sn", "2c", 0, 0, 0.5], ["Cl", "4i", 0.1832, 0, 0.2227], ["Cl", "8j", 0.2084, 0.1704, 0.6997]], "relaxed_in": "r²SCAN+rVV10", "starting_structure": "a calculated one from the Alexandria database"}, "ground_state": {"method": "r²SCAN+rVV10", "program": "our DFT code", "energy_above_hull_meV_per_atom": 110, "magnetic_order": "none"}, "notes_on_the_results": {"notes": ["Part of Tl 6p lies far down, among the s bands, which pull its lower mark down to −15.3 eV, and can pull its centre too, which comes out at −5.43 eV, so neither is given as a value.", "Part of In 5p lies far down, among the s bands, which pull its lower mark down to −15.3 eV, and can pull its centre too, which comes out at −5.03 eV, so neither is given as a value.", "Part of Sn 5p lies far down, among the s bands, which pull its lower mark down to −15.3 eV, and can pull its centre too, which comes out at −5.26 eV, so neither is given as a value."]}, "run_times": {"this_property": ["Our DFT code, r²SCAN+rVV10 single point with density of states (11 atoms, 4×4×4 k-mesh, 648-point k-mesh for the density of states): 52 s on 16 vCPUs (Intel Xeon)."]}}